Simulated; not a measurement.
{"formula": "CsNaCoBr4", "space_group": "P2_1/m", "property": "electric field gradients and quadrupole couplings", "method": {"name": "r²SCAN+U+rVV10 (U = 2.3 eV on Co)", "program": "dft", "known_error": "In our tests on 74 crystals, none a known magnet or with a U, 83 quadrupole couplings lay typically 10% from the measured ones, but small ones can be far off, and in four salts with nearly degenerate d orbitals Fe's Mössbauer splittings were mostly 1.6 to 3 times too large."}, "notes": ["The gradients are for atoms at rest. Vzz is the tensor's principal value of largest size. A coupling is the size of eQVzz/h, for the isotope's tabulated quadrupole moment Q (Stone, IAEA, INDC(NDS)-0833, 2021). A site's number counts its element's sites in the structure's order.", "The gradients are those of the magnetic state, whose order, uneven filling of the orbitals or slight distortion can give a site a gradient or an asymmetry that the structure's symmetry forbids. Where it makes a site's atoms differ, the largest is given. An NQR line leaves out the hyperfine field of that order, which would split it.", "The remaining notes are on the crystal's structure and ground state.", "In our tests on five chlorides and bromides, the gap in r²SCAN with a U was up to 1.5 eV too narrow.", "r²SCAN+U+rVV10 can choose the wrong magnetic order, or give one to a crystal that really has none."], "caution": "The crystal's structure or ground state is in some doubt; see the notes after the results.", "structure": {"cell": {"a": 6.792, "b": 7.395, "c": 9.618, "beta": 109.51}, "sites": [["Cs", "2e", 0.2498, 0.25, 0.4368], ["Na", "2e", 0.2835, 0.25, 0.9511], ["Co", "2e", 0.7063, 0.25, 0.8232], ["Br", "2e", 0.8801, 0.25, 0.6409], ["Br", "2e", 0.9483, 0.25, 0.0687], ["Br", "4f", 0.4713, -0.0047, 0.7854]], "relaxed_in": "r²SCAN+U+rVV10 (U = 2.3 eV on Co)", "starting_structure": "a calculated one from the Alexandria database"}, "values": {"sites": {"Cs": {"Vzz_1e21_V_per_m2": -4.36, "asymmetry": 0.67, "isotope": "133Cs", "quadrupole_coupling_size_MHz": 0.361, "highest_NQR_line_MHz": 0.074}, "Na": {"Vzz_1e21_V_per_m2": -0.64, "asymmetry": 0.14, "isotope": "23Na", "quadrupole_coupling_size_MHz": 1.61, "highest_NQR_line_MHz": 0.806}, "Co": {"Vzz_1e21_V_per_m2": 0.83, "asymmetry": 0.53, "isotope": "59Co", "quadrupole_coupling_size_MHz": 8.4, "highest_NQR_line_MHz": 1.75}, "Br1": {"Vzz_1e21_V_per_m2": 17.1, "asymmetry": 0.13, "Vzz_axis": "towards a neighbouring Co", "isotope": "79Br", "quadrupole_coupling_size_MHz": 128, "highest_NQR_line_MHz": 64.1}, "Br2": {"Vzz_1e21_V_per_m2": 18.9, "asymmetry": 0.26, "Vzz_axis": "towards a neighbouring Co", "isotope": "79Br", "quadrupole_coupling_size_MHz": 141, "highest_NQR_line_MHz": 71.3}, "Br3": {"Vzz_1e21_V_per_m2": 15.1, "asymmetry": 0.16, "Vzz_axis": "towards a neighbouring Co", "isotope": "79Br", "quadrupole_coupling_size_MHz": 113, "highest_NQR_line_MHz": 56.8}}}, "ground_state": {"method": "r²SCAN+U+rVV10", "program": "dft", "energy_above_hull_meV_per_atom": 36, "magnetic_order": "antiferromagnetic"}, "notes_on_the_results": {"notes": ["By Löwdin's projections, Br1's p orbital along the axis of Vzz holds 1.75 electrons, and the two across it 1.88 each on average; Br2's p orbital along the axis of Vzz holds 1.74 electrons, and the two across it 1.92 each on average; Br3's p orbital along the axis of Vzz holds 1.78 electrons, and the two across it 1.89 each on average. These counts move charge from anions to cations, so they compare only between sites with like neighbours, and to about 0.03 electron. In our tests an imbalance of under 0.2 electron followed the gradient poorly.", "The remaining notes are on the crystal's structure and ground state.", "The electrons with a U may settle in several states, and this is the lowest that a search found in this cell."]}, "run_times": {"this_property": ["r²SCAN+U+rVV10 single point with electric field gradients (28 atoms, 48 k-points, spin-polarised): 3.9 min on 16 vCPUs (Intel Xeon).", "r²SCAN+U+rVV10 single point (28 atoms, 48 k-points, spin-polarised): 2.9 min on 16 vCPUs (Intel Xeon).", "Together these used 1.8 vCPU-hours."]}}